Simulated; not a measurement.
{"material": "A free film of tetragonal (P4₂/nmc) ZrO2 with (112) faces, 8 layers of cations thick, at its crystal's own lattice, with 3 × (HF taken up) on each face of the cell", "series": ["A free film of tetragonal (P4₂/nmc) ZrO2 with (112) faces, 8 layers of cations thick, at its crystal's own lattice, with both faces ended alike. What changes is the ending.", "A free film of a compound in the phase tetragonal (P4₂/nmc) with (112) faces, 8 layers of cations thick, at its crystal's own lattice, with 3 × (HF taken up) on each face of the cell. What changes is the compound.", "A free film of ZrO2 with faces that come from the fluorite cube's {110}, 8 layers of cations thick, at its crystal's own lattice, with 3 × (HF taken up) on each face of the cell. What changes is the phase and its face.", "A free film of tetragonal (P4₂/nmc) ZrO2 with (112) faces, 8 layers of cations thick, at its crystal's own lattice, with n × (HF taken up) on each face of the cell. What changes is the number n."], "method": "Plane-wave PAW DFT in VASP 6.6.1, with static nuclei and a 600 eV cutoff, on a neutral periodic film of Zr16O32F6H6 with 14 Å of vacuum and a dipole correction. It was cut from the crystal's r²SCAN+rVV10 structure (indexed on a cell of 3.595, 3.595 and 5.204 Å at 90.0°, 90.0° and 90.0°), with a face of 5.084 × 7.275 Å at 90.0°. Energies are on a 2×1 k-mesh that is shifted off Γ. Levels are on a 2×2 one with Γ, which can miss a band's edge, and so are HSE06's energies, as differences from r²SCAN+rVV10's. One-shot HSE06 is HSE06's energy and levels on r²SCAN+rVV10's orbitals, without self-consistency. There is no vibrational energy, substrate or electrode. The learned potential PET-MAD, with an electrostatic term of ours, relaxed 913 arrangements of a face on 2 cuts of the crystal, with the inside held, and then 108 whole films. It also relaxed 15 starts made from the forms that like films take at another thickness or strain, in a smaller cell or in a like compound. With steps from PET-MAD, r²SCAN+rVV10 relaxed 6 structures, and this is the lowest that keeps the phase. The others ended +0.36, +0.48, +0.49, -0.51 and +0.68 eV from it. One that only DFT keeps may have little or no barrier against leaving its phase. No larger cell was searched, and no other phase unless this film or a like one fell into it. Every atom was free, with no symmetry. The other functionals' values are single points on that structure and on its crystal's. By our own marks, a film keeps its phase if at most a twentieth of its middle layers' bonds break, as few are new, and as vectors they lie within 0.3 Å of the crystal's on average, and keep 40% of the differences between their lengths. A bond that moves by over 1.2 Å counts as broken.", "known_errors": ["We have no measured energy for this sort of ending.", "The crystals' ionisation energies in HSE06, one-shot or self-consistent, against 9 from photoemission on oxides and GaN: 7% off on average (our mark is 10%), and 3 are too large in size; the changes between them are 71% off (mark 50%), and 24 of 27 go the right way. This missed our marks.", "A search with twice the effort, from another seed, found a lower form, by over 0.02 J/m², in 3 of 34 films with an ending or moved ions that keep their phase. The largest gain was 0.09 J/m², or 8% of their mean surface energy.", "The records give the forms so found, but a film with no such start may have missed as much.", "With hydrogen on the faces, the levels depend on which of several nearly tied arrangements is lowest. In 33 of our first 94 watered films with several forms, those within 0.1 eV of each other differed by over 0.5 eV in the vacuum's step, and by up to 1.9 eV, or 30% of an ionisation energy.", "In PBEsol, Quantum ESPRESSO's energies for each area differ from VASP's by 1.1% on average, in 82 of our bare films.", "On average over the 319 of our bare ZrO2 films that had both, one-shot HSE06 differs from self-consistent HSE06 by 0.2% in the energy for each area, +0.05 eV (+0.6%) in the ionisation energy and +0.12 eV (+2.4%) in the gap."], "doubts": ["Some of these results are doubtful; see the notes after them."], "thickness_at_the_crystal's_density_nm": 1.45, "r²SCAN+rVV10_phase": "Of the 96 bonds that its middle has as cut, it has broken 4, and it has made 0 new. As vectors they lie 0.17 Å from the crystal's, and have 114% of the differences between their lengths. The coordination there is 6.3. So it keeps its phase. It is only metastable, as another film that was found lies 0.51 eV a cell (32 meV per cation) lower in r²SCAN+rVV10, at the same lattice. Of the 96 bonds that that one's middle has as cut, it has broken 12, and it has made 0 new. As vectors they lie 0.49 Å from the crystal's, and have 124% of the differences between their lengths. The coordination there is 6.7. So it has left its phase, as it was cut. Of the compound's crystals that we calculated, each turned and strained to fit, the nearest to its middle is polar orthorhombic (Pca2₁), with the atoms a root-mean-square 0.05 Å off, and the next is non-polar orthorhombic (Pbcn), at 0.34 Å.", "energies": {"about": "The film's energy over that of its crystal and the gases, for the area of its two faces, so it's their mean. The cell takes up 6 HF, as free molecules at 0 K.", "surface_energy_J_per_m2": {"r²SCAN+rVV10": -0.952, "r²SCAN": -1.065, "PBEsol": -0.962, "LDA": -1.132, "one-shot HSE06": -0.973}, "the_compound's_usual_phase": "monoclinic (P2₁/c)", "the_film's_energy_over_that_phase's_crystal_and_the_gases_meV_per_cation": {"r²SCAN+rVV10": -213.8, "r²SCAN": -227.5, "PBEsol": -199.0, "LDA": -271.8, "one-shot HSE06": -184.2}, "its_own_crystal's_part_of_that_meV_per_cation": {"r²SCAN+rVV10": 60.9, "r²SCAN": 79.8, "PBEsol": 78.7, "LDA": 54.7, "one-shot HSE06": 96.6}, "coverage": "8.11 × (HF taken up) per nm²", "energy_of_the_change_from_the_bare_film_eV": {"for": "each (HF taken up)", "r²SCAN+rVV10": -2.201, "r²SCAN": -2.094, "PBEsol": -1.945, "LDA": -2.284, "one-shot HSE06": -1.928, "methods_agree_on_the_sign": "yes"}}, "r²SCAN+rVV10_stress": {"about": "The film's stress beyond its crystal's, as the mean of its two faces. It's positive where a face would shrink, and x is along the cell's first axis.", "surface_stress_N_per_m": {"xx": -0.33, "yy": -0.23, "xy": 0.55}}, "levels_eV": {"the_top's_vacuum_over_the_bottom's": {"r²SCAN+rVV10": -0.01, "r²SCAN": -0.01, "PBEsol": -0.01, "LDA": -0.01}, "about_the_edges": "Against the vacuum beside each face. The film's own edges are its last filled and first empty levels, wherever in the film they lie. The crystal's edges are those of the bulk, placed by the mean potential at the middle layers' cations, so they leave out surface states and confinement.", "the_film's_own_edges": {"r²SCAN+rVV10": {"top": {"ionisation_energy": 7.9, "electron_affinity": 3.16}, "bottom": {"ionisation_energy": 7.91, "electron_affinity": 3.17}, "gap": 4.74}, "one-shot HSE06": {"top": {"ionisation_energy": 8.64, "electron_affinity": 2.66}, "bottom": {"ionisation_energy": 8.65, "electron_affinity": 2.67}, "gap": 5.98}}, "the_crystal's_edges": {"r²SCAN+rVV10": {"top": {"ionisation_energy": 7.98, "electron_affinity": 3.4}, "bottom": {"ionisation_energy": 7.99, "electron_affinity": 3.41}, "gap": 4.58}, "one-shot HSE06": {"top": {"ionisation_energy": 8.71, "electron_affinity": 2.91}, "bottom": {"ionisation_energy": 8.72, "electron_affinity": 2.92}, "gap": 5.8}}, "change_in_the_crystal's_ionisation_energy_from_the_bare_film_as_the_faces'_mean": {"r²SCAN+rVV10": 0.9, "one-shot HSE06": 0.89, "methods_agree_on_the_sign": "yes"}}, "r²SCAN+rVV10_structure": {"about": "Coordinations are Hoppe's effective ones, with their weighted bond lengths. An anion's charge is Bader's, with its hydrogens'. A face's anions are those down to 1.2 Å under its outer layer of cations.", "space_group_within_0.05_A": "P-1", "its_cut_leaves_two_like_faces": true, "the_crystal": {"coordination": 6.7, "bond_A": 2.156, "bader_charge_e": 2.69, "anions": ["8 O on 4 cations at 2.23 Å, -1.34 e"]}, "layers_of_cations_from_the_top": {"coordination": [6.4, 6.1, 6.2, 6.4, 6.4, 6.2, 6.1, 6.4], "bond_A": [2.105, 2.126, 2.135, 2.148, 2.148, 2.135, 2.126, 2.105], "bader_charge_e": [2.74, 2.69, 2.68, 2.68, 2.68, 2.68, 2.69, 2.74]}, "spacings_between_them_A": [1.726, 1.927, 1.783, 1.863, 1.784, 1.926, 1.727], "their_changes_from_the_crystal's_percent": [-5.1, 6.0, -1.9, 2.5, -1.9, 5.9, -5.0], "each_face's_anions_and_any_foreign_ones_inside": {"top": ["2 F on 1 cation at 1.98 Å, -0.74 e", "1 F on 2 cations at 2.19 Å, -0.79 e", "2 O on 3 cations at 2.08 Å, -1.31 e", "1 OH on 3 cations at 2.31 Å, -0.68 e", "1 OH2 on 1 cation at 2.28 Å, +0.05 e"], "bottom": ["2 F on 1 cation at 1.98 Å, -0.74 e", "1 F on 2 cations at 2.19 Å, -0.79 e", "2 O on 3 cations at 2.08 Å, -1.31 e", "1 OH on 3 cations at 2.32 Å, -0.68 e", "1 OH2 on 1 cation at 2.28 Å, +0.05 e"]}, "cell_A": [[5.084, 0.0, 0.0], [0.0, 7.275, 0.0], [0.0, 0.0, 31.0]], "fractional_positions": {"H": "0.1840 0.0317 0.7735; 0.4266 0.9061 0.7627; 0.3732 0.5839 0.7423; 0.1263 0.2998 0.2577; 0.0732 0.9776 0.2372; 0.3158 0.8519 0.2265", "O": "0.2329 0.9062 0.7658; 0.2597 0.5885 0.7174; 0.7748 0.5692 0.6991; 0.1370 0.0720 0.6889; 0.6812 0.8717 0.6633; 0.2406 0.3712 0.6504; 0.1907 0.7751 0.6444; 0.7377 0.3134 0.6405; 0.2310 0.0937 0.5952; 0.7123 0.6220 0.5951; 0.7324 0.0452 0.5846; 0.2098 0.5555 0.5776; 0.7387 0.3477 0.5369; 0.2496 0.8494 0.5351; 0.2439 0.2897 0.5240; 0.7499 0.7934 0.5228; 0.7501 0.0910 0.4771; 0.2549 0.5944 0.4760; 0.2505 0.0350 0.4648; 0.7600 0.5367 0.4632; 0.2893 0.3289 0.4223; 0.7672 0.8390 0.4154; 0.7867 0.2628 0.4048; 0.2686 0.7904 0.4048; 0.7617 0.5710 0.3595; 0.3083 0.1087 0.3555; 0.2588 0.5130 0.3495; 0.8178 0.0125 0.3367; 0.3625 0.8120 0.3110; 0.7247 0.3149 0.3009; 0.2399 0.2954 0.2826; 0.2668 0.9774 0.2342", "F": "0.0811 0.2796 0.7636; 0.7295 0.8668 0.7541; 0.6271 0.1969 0.7128; 0.8723 0.6874 0.2872; 0.7703 0.0174 0.2459; 0.4183 0.6044 0.2364", "Zr": "0.9904 0.8198 0.7075; 0.9921 0.3344 0.7033; 0.5054 0.5910 0.6506; 0.4701 0.0975 0.6488; 0.9922 0.3232 0.5885; 0.9986 0.8248 0.5866; 0.4902 0.5722 0.5303; 0.5025 0.0714 0.5298; 0.9973 0.8133 0.4701; 0.0094 0.3127 0.4697; 0.5012 0.0594 0.4133; 0.5074 0.5610 0.4115; 0.0296 0.7868 0.3511; 0.9942 0.2932 0.3494; 0.5075 0.5496 0.2967; 0.5092 0.0642 0.2924"}}, "notes_on_the_results": {"doubts": ["Any faces with which it leaves its phase are passed over, so its faces needn't be those that it has at other thicknesses.", "The bare film that its change counts from is only metastable, 0.11 J/m² over one that has left the phase, in r²SCAN+rVV10.", "No barrier towards the lower film was calculated, so this one may only rest on a shoulder on the way there."]}, "run_times": ["a crystal's r²SCAN+rVV10 relaxation in VASP, with steps from PET-MAD, 10 runs (12 to 24 atoms): 274 to 1,537 s each on 16 vCPUs (AMD EPYC, Intel Xeon).", "a search of the faces with the learned potential PET-MAD, 6 runs (48 to 60 atoms): 255 to 556 s each on 16 vCPUs (AMD EPYC, Intel Xeon).", "a film's r²SCAN+rVV10 relaxation in VASP, with steps from PET-MAD, 10 runs (48 to 60 atoms): 267 to 1,396 s each on 16 vCPUs (AMD EPYC, Intel Xeon).", "relaxations with the learned potential PET-MAD, 7 runs (48 to 60 atoms): 79 to 138 s each on 8 vCPUs (AMD EPYC, Intel Xeon).", "a film's single points in VASP, in r²SCAN+rVV10, r²SCAN, PBEsol and the LDA, with Bader's charges by critic2, 2 runs (48 to 60 atoms): 713 to 905 s each on 16 vCPUs (AMD EPYC).", "a film's one-shot HSE06 single point in VASP, after one in r²SCAN+rVV10, 2 runs (48 to 60 atoms): 776 to 1,531 s each on 16 vCPUs (AMD EPYC).", "a crystal's single points in VASP, in r²SCAN+rVV10, r²SCAN, PBEsol and the LDA, with Bader's charges by critic2 (12 atoms): 152 s on 8 vCPUs (Intel Xeon).", "a crystal's one-shot HSE06 single point in VASP, after one in r²SCAN+rVV10, 3 runs (12 atoms): 183 to 213 s each on 8 vCPUs (AMD EPYC).", "a crystal's single points in VASP, in r²SCAN+rVV10, r²SCAN, PBEsol and the LDA, with Bader's charges by critic2, 2 runs (12 atoms): 155 to 179 s each on 16 vCPUs (AMD EPYC).", "a film's HSE06 single point in VASP, after one in r²SCAN+rVV10 (48 atoms): 4,125 s on 32 vCPUs (Intel Xeon).", "a crystal's HSE06 single point in VASP, after one in r²SCAN+rVV10 (12 atoms): 835 s on 32 vCPUs (AMD EPYC).", "a crystal's r²SCAN+rVV10 relaxation in VASP, with steps from PET-MAD, 2 runs (12 atoms): 330 to 446 s each on 8 vCPUs (Intel Xeon).", "a molecule's r²SCAN+rVV10 relaxation in VASP, and its single points in the other functionals (2 atoms): 496 s on 16 vCPUs (AMD EPYC)."]}